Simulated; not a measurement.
{"series": "β-hydride elimination, as the top layers change (reaction: AsHC(CH₃)₃* → AsH* + H* + CH₂C(CH₃)₂(g); crystal: Si; face: (001)-2×1; cover of the other sites: none; site: the two atoms of one dimer; other atom's group: H)", "what_changes": "the top layers", "about": "These values are gathered from the members' own records, and the series may have further members that aren't given here. A pair of members is compared in the methods that have both. The methods disagree on it if two put it in opposite orders, each by more than any stated margin, and it's otherwise too close to tell if one is within that margin. Signs are counted likewise. A percentage is null where the mean size is within the margin. Agreement between methods doesn't show that they're right.", "quantities": [{"quantity": "the reaction energy, in eV", "methods_and_checks": ["Plane-wave PAW DFT on slabs in the DFT code, with no zero-point terms. A learned potential proposed the structures, r²SCAN+rVV10 converged them, and any other method is a single point on those. Too few measurements were found to check this sort of step. Against 2 barriers to ethylene's leaving from ethyl groups on Si(001), with and without Ge, with zero-point terms added and the lowest of our mechanisms for each, r²SCAN+rVV10 was off by 0.06 eV on average (3% of their mean size), and too high in 1. On the same structures the error was 0.17 eV (9%) in HSE06-D3(BJ), 0.16 eV (8%) in rev-vdW-DF2, 0.59 eV (31%) in RPBE. Both references rest on desorption peaks with an assumed prefactor, and are uncertain by about 15%. RPBE has no dispersion term, so can put a state that dispersion binds, as it does a large adsorbed molecule, far too high. The methods' agreement is therefore also counted without it."], "members": [{"member": "the crystal's own, at the two atoms of one dimer (Si–AsHC(CH₃)₃ and Si–H)", "note": "Its own record lists a doubt. In one of its states a bare dimer is flat, and the methods disagree on what that costs.", "r²SCAN+rVV10": 0.35, "HSE06-D3(BJ)": 0.51, "rev-vdW-DF2": 0.35, "RPBE": -0.45}, {"member": "with its top layer of Ge, at the two atoms of one dimer (Ge–AsHC(CH₃)₃ and Ge–H)", "r²SCAN+rVV10": 0.91, "HSE06-D3(BJ)": 1.03, "rev-vdW-DF2": 0.91, "RPBE": 0.13}], "agreement": {"margin": 0.03, "all methods but RPBE": {"on_each_member's_sign": {"agree": 2, "disagree": 0}, "on_each_pair's_order": {"agree": 1, "disagree": 0}}, "all methods": {"on_each_member's_sign": {"agree": 1, "disagree": 1}, "on_each_pair's_order": {"agree": 1, "disagree": 0}}, "HSE06-D3(BJ) against r²SCAN+rVV10": {"on_each_member's_sign": {"agree": 2, "disagree": 0}, "on_each_pair's_order": {"agree": 1, "disagree": 0}, "mean_difference": 0.14, "mean_absolute_difference_as_percent_of_the_mean_size": 22.2, "mean_absolute_difference_in_changes_between_members_as_percent_of_their_mean_size": 7.1}, "rev-vdW-DF2 against r²SCAN+rVV10": {"on_each_member's_sign": {"agree": 2, "disagree": 0}, "on_each_pair's_order": {"agree": 1, "disagree": 0}, "mean_difference": 0.0, "mean_absolute_difference_as_percent_of_the_mean_size": 0.0, "mean_absolute_difference_in_changes_between_members_as_percent_of_their_mean_size": 0.0}, "RPBE against r²SCAN+rVV10": {"on_each_member's_sign": {"agree": 1, "disagree": 1}, "on_each_pair's_order": {"agree": 1, "disagree": 0}, "mean_difference": -0.79, "mean_absolute_difference_as_percent_of_the_mean_size": 125.4, "mean_absolute_difference_in_changes_between_members_as_percent_of_their_mean_size": 3.6}}}]}